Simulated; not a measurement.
{"material": "amorphous In₁₃Te₈₇", "family": "infrared chalcogenide glasses", "design": {"base": "Te", "second": "In", "second_percent": 13, "third": null, "third_percent": 0, "fourth": null, "fourth_percent": 0}, "nominal_atomic_percent": {"In": 13.0, "Te": 87.0}, "method": "One cell of this glass, which learned potentials quenched from the melt and DFT then relaxed. One cell's values scatter about the glass's. The melts were cooled under a load, which was chosen to bring six trial glasses near their measured densities. So fast a quench leaves more disorder than a real glass has, and the composition may really crystallise or unmix. VASP then calculated the cells in r²SCAN+rVV10 at one k-point, without spin. A cell counts as relaxed if no force is over 0.15 eV/Å. A learned potential proposes how the ions follow a strain or a field, and directions in which it slides are pinned. That can leave one cell's modulus a fifth too high. The moduli are Voigt's averages, an upper bound. Neighbours are counted within 0.4 Å of the sum of their covalent radii but not across four-membered rings, and their means are over the atoms. The mean bond length averages each kind of bond's median. The formation energy is from the elements' crystals and molecules, whose runs had their own cutoff and k-meshes, with no correction. The electrons' responses are plain r²SCAN's. The spectrum is of independent electrons on a finer mesh, with the empty bands raised by HSE06's shift. Tauc's line is fitted where α is 100,000 to 400,000 per cm. The index is at 1550 nm, from that spectrum alone. The index leaves out the defects' absorption, below the Tauc gap or under 0.25 eV in r²SCAN. A nearly gapless cell's index can be a fifth from the others'.", "check_against_measurements": {"summary": "Against measurements on chalcogenide films and glasses, this method's mean error, and its root-mean-square error in a change, were: density 3% low and 4% (32 cases, and 1 with no value); Young's modulus 14% low and 20% (32 cases); index 7% high and 11% (18 cases); dielectric constant κ 4% high and 24% (8 cases, and 2 with no value); Tauc gap 22% low and 29% (27 cases). Over amorphous materials of all sorts, they were 1% high and 2% for 50 bond lengths, and 1% high and 13% for 53 coordination numbers. Between like materials the Tauc gap did no better than predicting no change. There were too few cases to judge dielectric constant κ. No formation energy or thermal conductivity was compared.", "properties": {"density": {"bar": "met", "least_change_taken_as_resolved": "10%"}, "Young's modulus": {"bar": "missed, with an error in a change of 20%, against a bar of 13% and 44% for predicting no change", "least_change_taken_as_resolved": "22%"}, "refractive index": {"bar": "missed, with an error in a change of 11%, against a bar of 3.5% and 22% for predicting no change", "least_change_taken_as_resolved": "13%"}, "mean bond length": {"bar": "missed, with an error in a change of 2.7% among films, against a bar of 2% and 22% for predicting no change", "least_change_taken_as_resolved": "4%"}, "mean coordination number": {"bar": "missed, with an error in a change of 13% (15% among films), against a bar of 10% and 69% for predicting no change", "least_change_taken_as_resolved": "17%"}}, "failed": {"Tauc gap, between like materials": "an error in a change of 29%, against a bar of 9% and 24% for predicting no change"}}, "atoms_in_the_cell": {"In": 14, "Te": 89}, "density_g_per_cm3": 5.774, "youngs_modulus_gpa": 18.654, "mean_coordination": 2.66, "mean_bond_length_angstrom": 2.862, "formation_energy_ev_per_atom": -0.024, "bulk_modulus_gpa": 17.764, "shear_modulus_gpa": 7.039, "failures": [], "structure_from_the_learned_potential": {"cubic_cell_side_angstrom": 15.232, "positions_angstrom": {"In": [[14.51, 8.229, 10.792], [9.542, 0.281, 9.726], [12.04, 10.849, 6.42], [7.589, 11.357, 15.075], [7.624, 9.415, 11.562], [7.678, 12.79, 4.148], [14.514, 2.833, 3.995], [8.723, 5.153, 9.567], [4.203, 8.14, 1.837], [14.073, 0.04, 0.735], [0.865, 13.7, 5.668], [0.628, 9.626, 6.852], [5.425, 7.28, 9.906], [0.796, 12.518, 9.798]], "Te": [[8.032, 5.95, 0.343], [11.763, 9.22, 11.655], [1.612, 11.102, 4.744], [2.797, 0.111, 4.066], [0.603, 9.586, 1.728], [7.782, 5.977, 6.994], [9.708, 0.327, 6.631], [13.201, 13.583, 6.141], [11.467, 13.39, 10.212], [12.273, 13.146, 3.399], [6.633, 13.363, 12.025], [2.847, 10.428, 0.325], [14.172, 10.582, 8.893], [14.069, 8.689, 14.886], [7.666, 13.259, 9.309], [10.954, 9.324, 1.871], [11.492, 5.06, 9.612], [4.637, 10.292, 3.827], [14.762, 1.712, 6.542], [13.651, 14.605, 9.127], [14.508, 3.971, 0.563], [7.321, 10.333, 2.693], [11.631, 14.822, 14.354], [10.873, 2.333, 0.476], [6.98, 3.011, 0.351], [1.386, 6.486, 9.366], [8.464, 2.935, 6.4], [11.791, 2.274, 6.582], [12.047, 8.155, 7.419], [3.078, 12.894, 13.489], [10.705, 5.935, 5.346], [13.798, 5.633, 12.17], [10.602, 5.171, 1.291], [7.507, 6.487, 11.702], [9.353, 11.869, 6.399], [2.221, 14.187, 8.099], [14.461, 7.606, 5.485], [3.762, 14.805, 11.5], [9.185, 8.509, 14.825], [10.132, 8.946, 9.402], [1.849, 4.92, 5.634], [0.811, 9.659, 12.725], [9.03, 11.73, 12.444], [0.523, 3.79, 10.153], [2.871, 9.105, 8.415], [5.329, 13.008, 5.701], [9.237, 8.023, 4.16], [2.887, 10.731, 10.811], [12.45, 1.125, 2.855], [4.627, 7.959, 5.748], [3.59, 4.481, 3.266], [12.353, 10.896, 15.136], [5.762, 6.354, 3.73], [8.716, 0.633, 12.71], [3.133, 2.99, 9.7], [1.542, 2.081, 2.452], [1.74, 6.95, 2.385], [2.813, 13.48, 1.943], [0.554, 5.849, 14.235], [3.7, 4.038, 12.322], [5.047, 5.607, 7.676], [12.09, 2.282, 9.534], [6.247, 1.671, 3.094], [6.537, 2.439, 12.231], [3.995, 1.329, 13.656], [7.388, 2.591, 9.472], [0.846, 1.334, 14.328], [5.663, 13.501, 14.976], [12.936, 10.383, 3.762], [8.429, 14.947, 2.519], [14.512, 5.426, 7.263], [2.362, 2.397, 6.634], [0.038, 0.447, 11.785], [6.277, 14.943, 7.456], [10.096, 3.138, 13.026], [5.545, 9.787, 13.552], [6.292, 9.878, 9.13], [12.686, 1.904, 12.489], [9.998, 13.009, 0.854], [5.212, 7.177, 14.577], [0.019, 13.187, 2.179], [13.596, 5.259, 2.902], [9.459, 3.966, 3.715], [15.224, 12.902, 12.518], [8.179, 9.302, 6.644], [4.472, 4.141, 0.254], [11.38, 6.993, 13.359], [3.193, 6.885, 11.617], [5.743, 2.375, 5.758]]}}, "structure_relaxed_by_dft": {"cubic_cell_side_angstrom": 15.506, "positions_angstrom": {"In": [[14.774, 8.442, 11.056], [9.665, 0.486, 9.738], [12.111, 10.979, 6.296], [7.146, 11.17, 0.148], [7.718, 9.48, 11.844], [7.712, 12.518, 4.134], [14.914, 2.475, 3.916], [8.904, 5.341, 9.707], [4.145, 8.357, 1.795], [14.329, 15.401, 0.716], [0.875, 14.298, 5.792], [0.556, 9.816, 7.117], [5.427, 7.219, 10.223], [0.718, 12.793, 9.902]], "Te": [[8.319, 6.454, 0.494], [11.992, 9.325, 11.768], [1.364, 11.411, 4.956], [3.119, 0.084, 4.157], [0.569, 9.829, 1.765], [7.723, 6.2, 7.23], [9.752, 0.57, 6.568], [13.381, 13.741, 6.277], [11.53, 13.841, 10.058], [12.755, 13.353, 3.401], [6.73, 13.559, 12.29], [2.882, 10.651, 0.455], [14.384, 10.772, 9.153], [14.261, 9.309, 15.147], [7.674, 13.838, 9.356], [11.003, 9.625, 1.892], [11.676, 5.2, 9.758], [4.035, 10.529, 4.328], [15.339, 1.608, 6.575], [13.943, 14.821, 9.175], [15.166, 3.956, 0.594], [6.944, 10.146, 2.786], [12.313, 14.92, 14.28], [11.015, 2.907, 0.436], [7.42, 3.289, 0.923], [1.289, 6.622, 9.678], [8.647, 3.221, 6.274], [12.029, 2.242, 6.638], [12.303, 8.385, 7.524], [3.11, 13.207, 13.787], [11.053, 6.127, 5.476], [14.07, 5.84, 12.689], [11.01, 5.605, 1.167], [7.644, 6.524, 11.947], [9.41, 11.872, 6.437], [2.334, 14.341, 8.26], [14.793, 7.764, 5.651], [3.89, 15.154, 11.961], [9.259, 8.873, 14.953], [10.308, 8.967, 9.486], [1.845, 5.031, 5.681], [0.814, 9.96, 12.939], [9.092, 11.957, 12.311], [0.361, 3.952, 10.42], [2.836, 9.219, 8.653], [5.504, 13.163, 5.83], [9.426, 8.095, 4.345], [2.848, 10.918, 10.904], [12.737, 0.927, 2.904], [4.449, 8.191, 5.923], [3.534, 4.675, 3.347], [12.166, 11.368, 15.48], [5.571, 6.684, 3.84], [8.831, 0.738, 12.933], [2.979, 3.14, 10.159], [1.833, 1.985, 2.473], [1.692, 7.069, 2.344], [3.076, 13.502, 2.275], [0.452, 6.265, 14.808], [3.749, 4.077, 12.719], [5.16, 5.466, 8.02], [12.246, 2.507, 9.402], [6.878, 1.469, 2.962], [6.598, 2.3, 12.259], [4.447, 1.523, 14.081], [7.805, 2.717, 9.471], [1.046, 1.044, 14.87], [5.701, 13.661, 15.169], [13.14, 10.42, 3.712], [9.036, 14.331, 2.457], [14.828, 5.672, 7.52], [2.425, 2.62, 6.859], [0.26, 0.469, 12.212], [6.508, 15.325, 7.291], [10.387, 3.109, 13.227], [5.465, 9.88, 13.7], [6.356, 9.79, 9.375], [13.107, 1.543, 12.71], [9.429, 12.948, 0.063], [5.351, 7.288, 14.922], [0.087, 13.474, 2.435], [14.013, 4.97, 2.977], [9.846, 4.152, 3.846], [0.103, 13.127, 12.686], [8.281, 9.297, 6.793], [4.866, 4.218, 0.3], [11.718, 7.218, 13.626], [3.179, 6.966, 11.95], [6.039, 2.879, 5.192]]}}, "run_times": ["melt and quench on a learned NEP in LAMMPS, and an anneal on PET-MAD-S 1.6, 6 runs (97 to 104 atoms): 841 to 1,400 s each on 4 vCPUs (AMD EPYC).", "r²SCAN+rVV10 relaxation in VASP, 6 runs (97 to 104 atoms): 944 to 2,970 s each on 16 vCPUs (AMD EPYC, Intel Xeon).", "a step, with no result, 4 runs: 78 to 125 s each on 16 vCPUs (AMD EPYC, Intel Xeon).", "r²SCAN+rVV10 elastic constants in VASP, 6 runs (97 to 104 atoms): 1,233 to 1,975 s each on 16 vCPUs (AMD EPYC).", "HSE06 levels in VASP, 4 runs (97 to 104 atoms): 172 to 334 s each on 16 vCPUs (AMD EPYC, Intel Xeon).", "r²SCAN optical spectrum in VASP, 4 runs (97 to 104 atoms): 525 to 1,169 s each on 16 vCPUs (AMD EPYC, Intel Xeon)."]}